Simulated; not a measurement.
{"formula": "LaMnAgSi2", "space_group": "I-4m2", "property": "electric field gradients and quadrupole couplings", "method": {"name": "r²SCAN", "program": "dft", "known_error": "In our tests on 74 crystals, none a known magnet or with a U, 83 quadrupole couplings lay typically 10% from the measured ones, but small ones can be far off, and in four salts with nearly degenerate d orbitals Fe's Mössbauer splittings were mostly 1.6 to 3 times too large."}, "notes": ["The gradients are for atoms at rest. Vzz is the tensor's principal value of largest size. A coupling is the size of eQVzz/h, for the isotope's tabulated quadrupole moment Q (Stone, IAEA, INDC(NDS)-0833, 2021).", "The gradients are those of the magnetic state, whose order, uneven filling of the orbitals or slight distortion can give a site a gradient or an asymmetry that the structure's symmetry forbids. Where it makes a site's atoms differ, the largest is given. An NQR line leaves out the hyperfine field of that order, which would split it.", "The remaining notes are on the crystal's structure and ground state.", "r²SCAN can give a metal moments that are too large, or that the real one lacks, and can choose the wrong order."], "caution": "Some of these results are doubtful; see the notes after them.", "structure": {"cell": {"a": 4.271, "c": 10.578}, "sites": [["La", "2a", 0, 0, 0], ["Mn", "2c", 0, 0.5, 0.25], ["Ag", "2d", 0, 0.5, 0.75], ["Si", "4e", 0, 0, 0.3862]], "relaxed_in": "r²SCAN", "starting_structure": "a calculated one from the Open Quantum Materials Database"}, "values": {"sites": {"La": {"Vzz_1e21_V_per_m2": 3.26, "asymmetry": 0.0, "isotope": "139La", "quadrupole_coupling_size_MHz": 16.2, "highest_NQR_line_MHz": 3.48}, "Mn": {"Vzz_1e21_V_per_m2": -2.37, "asymmetry": 0.0, "Vzz_axis": "along c", "isotope": "55Mn", "quadrupole_coupling_size_MHz": 18.9, "highest_NQR_line_MHz": 5.68}, "Ag": {"Vzz_1e21_V_per_m2": -0.36, "asymmetry": 0.0}, "Si": {"Vzz_1e21_V_per_m2": -2.46, "asymmetry": 0.88}}}, "ground_state": {"method": "r²SCAN", "program": "dft", "energy_above_hull_meV_per_atom": 26, "magnetic_order": "ferromagnetic"}, "notes_on_the_results": {"notes": ["By Löwdin's projections, Mn's d orbitals hold 5.56 electrons, and dxy + dx²−y² − (dxz + dyz)/2 − dz² is −0.03, with z along the axis of Vzz. These counts move charge from anions to cations, so they compare only between sites with like neighbours, and to about 0.03 electron. A positive imbalance makes Vzz more positive, but uneven p orbitals, which aren't counted, often outweigh it.", "At La, Ag and Si, a coarser mesh of k-points may change the gradient by up to a quarter, or by 0.04 × 10²¹ V/m² where it is small.", "Where the asymmetry is near 1, Vzz's sign and axis say little."]}, "run_times": {"this_property": ["r²SCAN single point with electric field gradients (5 atoms, 4,000 k-points, spin-polarised): 34 s on 16 vCPUs (AMD EPYC).", "r²SCAN single point with electric field gradients (5 atoms, 1,944 k-points, spin-polarised): 1.9 min on 4 vCPUs (Intel Xeon).", "r²SCAN single point (5 atoms, 1,024 k-points, spin-polarised): 53 s on 4 vCPUs (AMD EPYC).", "Together these used 20 vCPU-minutes."]}}